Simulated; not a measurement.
{"formula": "As2O3", "space_group": "P2_1/c", "property": "a U for most anions' p and metals' d shells, and the gap", "method": {"name": "ACBN0, starting from the crystal as relaxed in r²SCAN+rVV10", "program": "Octopus 16.4; Quantum ESPRESSO 7.5", "run_in": "PBEsol+U by ACBN0", "as_run": ["Octopus calculated a U, less its J, for each shell below, from its own orbitals and occupations by ACBN0, self-consistently in PBEsol, without spin or spin–orbit coupling and with no atom moved."], "by_quantity": ["band gap: PBEsol with ACBN0's U's"], "in_general": "ACBN0 gives most anions' p shells and most metals' filled or filling d shells a U, from their Hartree–Fock energy, self-consistently in PBEsol without spin–orbit coupling. Its orbitals aren't orthogonalised, which can change gaps by 1 eV. A magnet starts from its ground state's order, and its orbitals' states aren't searched. On 67 crystals, four magnetic, our tests missed measured gaps by 0.5 eV on average, and by up to 2.4. Octopus calculates the U's and the bands, and Quantum ESPRESSO checks the gap with the same U's. Our own scripts read the gaps from them."}, "notes": ["Octopus calculated a U, less its J, for each shell below, from its own orbitals and occupations by ACBN0, self-consistently in PBEsol, without spin or spin–orbit coupling and with no atom moved.", "The band edges were sought on the k-mesh, and at the ground state's own edges and nearest valleys."], "structure": {"cell": {"a": 4.525, "b": 12.846, "c": 6.68, "beta": 127.92}, "sites": [["As", "4e", 0.1551, 0.1481, 0.1493], ["As", "4e", 0.2852, 0.099, 0.7412], ["O", "4e", -0.0005, 0.5998, 0.6564], ["O", "4e", 0.1408, 0.2177, 0.5678], ["O", "4e", 0.313, 0.6399, 0.4491]], "relaxed_in": "r²SCAN+rVV10", "starting_structure": "a measured one from the Crystallography Open Database"}, "values": {"band_gap_by_ACBN0_in_eV": 4.3, "mean_U_of_the_most_electronegative_anion's_p_shell_by_ACBN0_in_eV": 7.0}, "notes_on_the_results": {"notes": ["Hubbard U: As1 4p 0.76, As2 4p 0.76, O1 2p 6.94, O2 2p 7.19 and O3 2p 6.88 eV. No other shell gets one. A state counts towards a U by its share on that shell, so the U is smaller, often by half, where the shell's band mixes with another.", "Band gap: those U's give 4.30 eV (Quantum ESPRESSO, which checks it, gives 4.32 eV). It is indirect, and the least direct one is 4.57 eV. In plain PBEsol, on the same structure, the gap is 3.74 eV."]}, "run_times": {"this_calculation": ["Octopus, PBEsol ACBN0 self-consistent DFT+U ground state with a second run without U (20 atoms, 32 k-points, 28×32×76 real-space grid): 77 min on 32 vCPUs (Intel Xeon)."]}}